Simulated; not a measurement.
{"formula": "CsLa2AgSe4", "space_group": "Cmcm", "property": "refractive index and optical absorption", "method": {"name": "r²SCAN+rVV10 by independent particles, moved to HSE06's gap, without excitons, local fields, phonons or spin–orbit coupling", "program": "dft", "known_error": "In our tests on 54 crystals with direct gaps over 1.2 eV, it missed the refractive index measured below the gap by 3% on average, while Abbe numbers were about a quarter too high, and absorption near the edge was often only half the measured."}, "notes": ["r²SCAN+rVV10 misplaces the f levels of La, so the transitions from or to them are unreliable.", "The onsets share the error of HSE06's gap. In our tests on 80 compounds of Cu or Ag, HSE06 missed the measured gap by 0.35 eV on average, and was usually too narrow.", "Coordinates of k are in the reciprocal axes of the conventional cell.", "The remaining notes are on the crystal's structure and ground state.", "r²SCAN+rVV10 puts Cu's and Ag's filled d levels too high, so such a compound's gap is typically 0.6 to 1.1 eV too narrow, and can close."], "values": {"refractive_index_at_long_wavelengths": 2.44, "electronic_permittivity": 5.97, "refractive_index_at_589_nm": 2.65, "refractive_index_at_589_nm_by_polarisation": {"along a": 2.67, "along b": 2.59, "along c": 2.68}, "birefringence_at_long_wavelengths": 0.068, "birefringence_at_589_nm": 0.088, "abbe_number": null, "onset_of_direct_absorption_at_1_per_μm_eV": 3.03, "onset_above_band_gap_eV": 0.92, "onset_of_direct_absorption_at_10_per_μm_eV": 3.25, "direct_absorption_at_589_nm_per_μm": 0, "efficiency_of_an_ideal_solar_cell_0.5_μm_thick_by_direct_absorption_percent": 9.3}, "structure": {"cell": {"a": 4.409, "b": 14.926, "c": 15.13}, "sites": [["Cs", "4c", 0, 0.1133, 0.25], ["Ag", "4c", 0, 0.8375, 0.25], ["La", "8f", 0, 0.3674, 0.0633], ["Se", "4a", 0, 0, 0], ["Se", "4c", 0, 0.4338, 0.25], ["Se", "8f", 0, 0.2612, 0.6048]], "relaxed_in": "r²SCAN+rVV10", "starting_structure": "a calculated one, made by putting other elements into a structure from the Materials Project or the Crystallography Open Database and relaxing it with the learned potential PET-OMat"}, "ground_state": {"method": "r²SCAN+rVV10", "program": "dft", "energy_above_hull_meV_per_atom": 0, "magnetic_order": "none"}, "notes_on_the_results": {"notes": ["Every transition is moved up by 0.46 eV, which makes the least direct gap 2.18 eV, as in HSE06. The band gap in HSE06 is 2.12 eV, and without phonons nothing is absorbed between the two.", "The transition across r²SCAN+rVV10's least direct gap, at a point near k = (0, 1, 0.33), is weak: its Kane energy 2|p|²/m is 0.05 eV, as a mean over polarisations (0.00 along a, 0.07 along b and 0.07 along c). That is summed over the 2 transitions within about 0.03 eV of the lowest. The first transition at that point whose mean Kane energy is 1 eV or more lies 1.08 eV higher.", "Direct absorption that is under 1 per μm, but can still matter in a thick piece, begins at the least direct gap of 2.18 eV.", "Some polarisation reaches 1 per μm at 3.01 eV, and at 3.14 eV all of them do, a spread of 0.13 eV. By axis, it is first reached at 3.14 eV along a, 3.01 eV along b and 3.05 eV along c.", "Up to 9 eV, the mean ε₂, smoothed by 0.1 eV, has peaks of 8.4 at 4.4 eV and 7.0 at 6.2 eV.", "The mean index rises by 0.1756 from 656 to 486 nm, for an Abbe number of 9.4, which doesn't count, since the crystal absorbs at or near those wavelengths.", "Sunlight (AM1.5G) offers 12.2 mA/cm² above the band gap of 2.12 eV, of which a film 500 nm thick on a mirror, with no reflection at its front, absorbs 5.6 by direct transitions. With only the radiative loss of a perfect absorber with that gap, a film's efficiency would be 9.3%."]}, "run_times": {"this_property": ["HSE06 single point with band energies (16 atoms, 24 k-points, bands at 3 k-points): 36 s on 32 vCPUs (Intel Xeon).", "r²SCAN+rVV10 single point with independent-particle optics (16 atoms, 48 k-points, 24-point k-mesh for the optics, 249 bands, k·p interpolation between the k-points): 4.8 min on 4 vCPUs (Intel Xeon).", "r²SCAN+rVV10 single point with independent-particle optics (16 atoms, 48 k-points, 1 k-point for the optics, 79 empty bands): 1.8 min on 4 vCPUs (Intel Xeon).", "Together these used 45 vCPU-minutes."]}}